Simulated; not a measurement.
{"formula": "Rb2NaRh3F12", "space_group": "R-3m", "property": "spin–orbit splittings at the band edges", "method": {"name": "r²SCAN with spin–orbit coupling", "program": "dft", "known_error": "In our tests on 11 semiconductors with no atom heavier than tellurium, r²SCAN's split-off energies were typically 5% under the measured ones (in Carrier and Wei, arXiv:cond-mat/0403409), while its gaps are usually too narrow, and its spin splittings have had only one test against measurement (Sakano et al., arXiv:1205.3005)."}, "notes": ["The bands, and so the gap, were made self-consistent with spin–orbit coupling, with no atom moved.", "The crystal has an inversion, which with time reversal keeps every level twofold, so no band's spins are split.", "Coordinates of k are in the reciprocal axes of the conventional cell.", "The remaining notes are on the crystal's structure and ground state.", "In our tests on compounds of Rh, Ir, Pd, Pt or Au with oxygen or a halogen, the gap in r²SCAN was typically 30 to 50% narrower than HSE06's, which may itself be too wide."], "structure": {"cell": {"a": 7.334, "c": 18.503}, "sites": [["Rb", "6c", 0, 0, 0.3686], ["Na", "3a", 0, 0, 0], ["Rh", "9d", 0.5, 0, 0.5], ["F", "18h", 0.1383, 0.8617, 0.1816], ["F", "18h", 0.153, 0.847, 0.9389]], "relaxed_in": "r²SCAN", "starting_structure": "a calculated one from the Alexandria database"}, "values": {"r²SCAN_gap_without_the_coupling_eV": 1.57, "r²SCAN_gap_with_the_coupling_eV": 1.43, "valence_top_at": "zone-boundary point k = (0, 0, 1.5)", "conduction_bottom_at": "Γ", "valence_spin_splitting_meV": 0, "valence_spin_splitting_coefficient_α_eV_Å": 0, "conduction_spin_splitting_meV": 0, "conduction_spin_splitting_coefficient_α_eV_Å": 0}, "ground_state": {"method": "r²SCAN", "program": "dft", "energy_above_hull_meV_per_atom": 31, "magnetic_order": "none"}, "notes_on_the_results": {"notes": ["Without the coupling, the valence edge at the zone-boundary point k = (0, 0, 1.5) has three levels within 65 meV. With it, the second pair of levels there lies 131 meV lower than the first, and the third 139 meV lower. The closest fit to one threefold level has a split-off energy of 127 meV, with the reverse of the coupling's sign in p orbitals. That doesn't count as a value, since the fit misses one of the levels by 21 meV.", "Without the coupling, the conduction edge isn't a threefold level that lies clear of the other bands, so it gets no split-off energy."]}, "run_times": {"this_property": ["r²SCAN+SOC single point with band energies (18 atoms, 3×3×3 k-mesh, with a search for the band edges over many further k-points): 13 s on 16 vCPUs (Intel Xeon)."]}}